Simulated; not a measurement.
{"formula": "TmCuS2", "space_group": "Pnma", "property": "lattice thermal conductivity", "of": {"temperature_K": 600}, "method": {"name": "the phonons' Boltzmann equation with three-phonon, four-phonon and isotope scattering, and wave-like tunnelling between branches, on forces from r²SCAN", "program": "Our DFT code, phono3py 4.13 and FourPhonon 1.3, with our own scripts for the force constants", "known_error": "In our tests near 300 K, some in PBEsol, crystals that were too anharmonic for this method or had imaginary modes came out at 0.3 to 4 times the measured value."}, "notes": ["Wavevectors q are in the reciprocal axes of the conventional cell.", "Our tests of these vibrations against measurement had no crystal with a partly filled 4f shell in the core.", "The remaining notes are on the crystal's structure and ground state.", "Tm is calculated as trivalent, with its 4f electrons held in the core, so their moment and levels are left out. Its PAW file is pslibrary's, regenerated with an added f projector that was set by agreement with VASP.", "Tm's empty 4f level may really lie below the conduction band, and narrow the gap.", "r²SCAN puts Cu's and Ag's filled d levels too high, so such a compound's gap is typically 0.6 to 1.1 eV too narrow, and can close."], "caution": "Some of these results are doubtful; see the notes after them.", "values": {"conductivity_W_per_m_K": null}, "structure": {"cell": {"a": 13.21, "b": 3.896, "c": 6.201}, "sites": [["Tm", "4c", 0.1342, 0.25, 0.0001], ["Cu", "4c", 0.455, 0.25, 0.8798], ["S", "4c", 0.2948, 0.25, 0.7391], ["S", "4c", 0.4602, 0.25, 0.2575]], "relaxed_in": "r²SCAN", "starting_structure": "a calculated one from the Materials Project"}, "ground_state": {"method": "r²SCAN", "program": "our DFT code", "energy_above_hull_meV_per_atom": 0, "magnetic_order_without_4f_moments": "none"}, "notes_on_the_results": {"notes": ["The conductivity isn't settled, since in displacements as large as thermal motion's at 600 K the cubic forces are 31.4% of the harmonic ones, and we trust force constants of the lattice at rest only up to 30%. The fitted force constants give no imaginary phonon.", "Its phonons' widths are on average 12.4% of their frequencies, where we trust this perturbation theory only up to 8%. Without four-phonon scattering, whose calculated rates are unsure once they are so high, the mean width would be 5.8%. The solution itself came to 1.03 W/(m K), as a mean over directions. That and the figures below may be far off, and count as no values. In our tests, crystals that were too anharmonic mostly came out at 0.4 to 0.9 times their measured conductivities, but CuI at 4 times. The force constants were fitted to the forces in 86 randomly displaced supercells, with Born charges found by perturbation theory in our DFT code with r²SCAN.", "By direction, the solution came to 0.99 W/(m K) along a, 1.21 along b and 0.90 along c.", "The heat capacity is 2.04 MJ/(m³ K). In displacements as large as classical thermal motion's, the cubic forces are 31% of the harmonic ones. The strongest bonds set that figure, which says little of a loosely held atom. Over all the modes, most of which carry little heat, the phonons' widths are on average 12.4% of their frequencies, and would be 5.8% without four-phonon scattering. Four-phonon collisions make 26% of the scattering of those that carry the heat.", "Half of the heat is carried by phonons below 36 cm⁻¹, and nine tenths below 100, in a spectrum that reaches 373 and whose widest gap runs from 149 to 195. Half is carried by free paths of over 17 nm, in modes that hold 0.45% of the heat capacity. Half is carried by phonons that are faster than 2.1 km/s, and half by those that live longer than 6.7 ps. These medians follow whichever modes still carry the heat, so more scattering can raise them.", "By frequency, in steps of 20 cm⁻¹ from zero, the shares of the heat are 14, 46, 22, 6, 1, 2, 3 and 0%, with 5% above 160. By branch, counted from the lowest at each wavevector, the first 6 carry 20, 28, 22, 9, 6 and 1%, and the other 42 together 14%.", "These are the 8 modes with the largest shares of the heat on this mesh of 585 wavevectors, each with its number of equivalent wavevectors, its frequency, speed and lifetime, and their joint share: branch 3 at q = (1/5, 0, 0), ×2, 22 cm⁻¹, 4.3 km/s, 35 ps, 5.3%; branch 1 at q = (1/5, 0, 0), ×2, 11 cm⁻¹, 2.1 km/s, 100 ps, 3.7%; branch 3 at q = (0, 0, 1/9), ×2, 28 cm⁻¹, 4.7 km/s, 16 ps, 3.6%; branch 2 at q = (0, 1/13, 0), ×2, 14 cm⁻¹, 2.2 km/s, 57 ps, 3.4%; branch 2 at q = (1/5, 1/13, 0), ×4, 20 cm⁻¹, 2.4 km/s, 26 ps, 2.7%; branch 3 at q = (1/5, 1/13, 0), ×4, 36 cm⁻¹, 4.0 km/s, 8.8 ps, 2.6%; branch 3 at q = (0, 1/13, 0), ×2, 31 cm⁻¹, 4.5 km/s, 10 ps, 2.5%; branch 4 at q = (1/5, 0, 1/9), ×4, 37 cm⁻¹, 4.5 km/s, 6.4 ps, 2.2%. The modes nearest Γ also stand for the longer waves that the mesh misses, so their shares, and those of the lowest frequencies, depend on the mesh. The four-phonon rates are sampled at random, so the lifetime and share of a mode that is scattered mostly that way can be far off.", "It would be 46% higher without four-phonon scattering, the same with one isotope of each element, and the same by relaxation times, which treat every collision as resisting the flow. Tunnelling between modes gives 23% of it, or 0.24 W/(m K), which is left out of the shares of the heat above. Our own correction for the longest sound waves, which phono3py's mesh samples poorly, gives 12% of the conductivity. In grains of 100 nm, whose walls scatter every phonon, it is 0.85 W/(m K), or 83% as much. That includes 0.24 W/(m K) of tunnelling, which was calculated again with the walls' scattering added to the modes' widths. Of the heat in those grains, tunnelling aside, half is carried below 40 cm⁻¹ and nine tenths below 123, and the lowest three branches carry 64%. With tunnelling, the conductivity within such a grain is 0.74 W/(m K) along a, 1.03 along b and 0.76 along c. Tunnelling isn't calculated again for the mean values without four-phonon scattering and with one isotope of each element, but is held at 0.24 W/(m K).", "By the fitted force constants, the lowest optical mode at Γ is 37 cm⁻¹, moving the atoms mostly along b, with 53% of its kinetic energy on Tm, 31% on Cu and 17% on S; and the lowest mode of the waves that double the cell, at q = (1/2, 0, 0), is 25 cm⁻¹, moving the atoms mostly along b, with 56% of its kinetic energy on Tm, 24% on Cu and 19% on S. Under 40 cm⁻¹ the fit can be off by tens of cm⁻¹, and can hide a weak instability. A mode can be low because its atoms are heavy, so these shares needn't show which atom is held most loosely.", "At 600 K its phonons are strongly damped. Heat then also shifts their frequencies, which is left out, and can change the value by a third or more. The 4f levels of Tm, which scatter phonons and hold heat in a real crystal, are left out.", "A separate calculation of its harmonic spectrum, by frozen waves, found no imaginary mode at its own wavevectors.", "The remaining notes are on the crystal's structure and ground state.", "The crystal's relaxation began in space group P2_12_12_1 with 16 atoms in the primitive cell, and ended within 0.03 Å of the higher symmetry of space group Pnma."]}, "run_times": {"this_property": ["Drawing of randomly displaced supercells: 1 s on 4 vCPUs (AMD EPYC).", "Our DFT code, r²SCAN single point, 90 runs: from 11 s (48 atoms, 10 k-points) to 77 s (80 atoms, 2×2×2 k-mesh) on 16 vCPUs, summing to 41 min.", "Our DFT code, r²SCAN DFPT permittivity and Born charges with their ground state (16 atoms, 48 k-points, 384-point k-mesh for the field's response in a reduced basis): 3.5 min on 16 vCPUs (AMD EPYC).", "phono3py and FourPhonon, phonon Boltzmann transport with three-phonon scattering and randomly sampled four-phonon processes, after a fit of force constants to given forces (16 atoms, 585 three-phonon q-points): 4.4 min on 16 vCPUs (Intel Xeon).", "Together these used 13 vCPU-hours."]}}